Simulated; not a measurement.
{"material": "amorphous C₆₅B₂₈H₇ at 3.063 g/cm³", "nominal_atomic_percent": {"B": 28.0, "C": 65.0, "H": 7.0}, "how_its_cells_were_made": "Learned potentials (NEPs) cooled 6 melts of about 105 atoms (starting temperature 4000 K) at 8.8 to 140 K/ps, at the stated density. Of several coolings of each, the amorphous one of lowest energy was annealed by the learned potential PET-MAD. The amorphous ones were 6 from NEP89. VASP, in r²SCAN+rVV10 without spin, then relaxed each glass's atoms at 0 K. Springs hindered gas molecules from forming while it was hot. The density is an input. So fast a quench leaves far more dangling bonds than a real film has, and the composition may really crystallise or unmix.", "cell": "Number 1 of 6. One cell's values scatter about the glass's.", "atoms_in_the_cell": {"B": 29, "C": 67, "H": 7}, "structure": {"method": "A learned potential's quench, last relaxed in r²SCAN+rVV10 by our DFT code.", "cubic_cell_side_angstrom": 8.481, "positions_angstrom": {"B": [[7.88, 2.59, 1.6], [6.57, 8.04, 3.63], [4.08, 3.99, 8.43], [5.65, 4.53, 4.28], [0.79, 1.61, 0.98], [8.17, 2.94, 4.71], [2.29, 3.05, 3.7], [0.74, 1.77, 2.59], [8.32, 3.23, 3.14], [0.28, 0.95, 5.18], [4.82, 5.11, 5.73], [5.37, 2.26, 2.3], [5.85, 1.28, 4.21], [2.96, 1.17, 3.44], [6.98, 2.54, 7.74], [5.32, 5.55, 7.33], [7.96, 3.2, 6.37], [2.45, 5.2, 2.31], [1.31, 7.11, 2.83], [2.83, 3.09, 6.53], [3.13, 2.65, 1.57], [7.18, 4.34, 3.77], [4.67, 3.83, 2.34], [7.34, 3.84, 0.36], [6.39, 5.16, 0.94], [4.74, 6.94, 2.77], [3.57, 7.62, 5.21], [3.72, 2.5, 4.23], [7.59, 4.33, 2.01]], "C": [[6.31, 7.18, 4.95], [5.32, 3.66, 5.71], [6.75, 1.51, 1.9], [4.25, 6.31, 1.48], [6.39, 2.82, 6.2], [7.45, 5.82, 6.42], [2.75, 0.28, 0.95], [1.68, 7.18, 7.53], [1.01, 3.62, 4.2], [1.69, 0.2, 7.05], [7.99, 0.18, 6.3], [0.2, 2.21, 7.35], [1.09, 5.19, 5.98], [1.02, 6.61, 6.41], [2.59, 2.23, 7.83], [2.66, 4.76, 7.88], [6.98, 6.47, 0.24], [3.34, 5.2, 5.55], [4.22, 6.75, 4.11], [8.41, 6.44, 2.89], [0.31, 0.71, 7.41], [4.38, 7.72, 6.65], [0.94, 5.08, 4.46], [2.77, 6.27, 1.18], [4.8, 7.34, 0.55], [2.7, 0.78, 7.84], [1.24, 2.66, 8.32], [0.05, 0.28, 0.35], [1.38, 4.14, 0.08], [4.46, 1.42, 6.03], [1.93, 5.9, 3.66], [6.31, 1.13, 8.05], [2.51, 0.12, 4.56], [4.78, 1.2, 8.41], [4.24, 6.7, 7.73], [3.86, 2.52, 0.19], [8.08, 5.61, 4.08], [2.83, 6.24, 8.12], [5.91, 7.63, 6.39], [8.38, 5.64, 1.82], [2.36, 4.54, 6.37], [1.74, 0.77, 5.63], [5.52, 4.45, 8.39], [6.55, 0.44, 6.64], [0.82, 7.38, 0.35], [6.23, 7.25, 2.44], [8.43, 6.15, 0.46], [4.07, 0.62, 7.22], [6.56, 6.49, 7.25], [3.04, 3.81, 2.55], [4.58, 1.55, 3.42], [6.98, 0.45, 0.73], [5.37, 6.09, 4.68], [7.02, 1.0, 3.3], [8.32, 1.45, 3.82], [0.09, 4.79, 8.2], [3.07, 5.98, 4.46], [4.07, 2.8, 5.71], [4.91, 4.97, 1.32], [1.95, 7.5, 1.4], [8.34, 4.71, 6.72], [7.57, 6.46, 5.14], [2.3, 1.39, 1.94], [6.33, 7.56, 0.97], [5.93, 1.44, 5.75], [4.26, 0.17, 0.96], [8.47, 7.31, 5.89]], "H": [[6.33, 6.18, 2.64], [4.62, 0.32, 1.96], [1.74, 7.96, 4.04], [4.67, 4.34, 3.57], [4.08, 0.78, 5.25], [1.46, 4.27, 1.15], [2.08, 1.81, 5.74]]}}, "density": {"method": "It's an input.", "g_per_cm3": 3.06}, "pressure": {"method": "The static pressure at that density, in r²SCAN+rVV10 by our DFT code.", "known_error": "It was within 1.5 GPa of VASP's in 19 films. It depends on the quench, and isn't a prediction of a deposited film's stress.", "caution": "Some of these results are doubtful; see the notes after them.", "gpa": 31.1, "notes_on_the_results": {"caution": ["At this density the quenched network is strongly compressed, so the values below aren't those of a film that is free of stress."]}}, "thermal_conductivity": {"method": "Calculated by the harmonic theory of Allen and Feldman, in r²SCAN+rVV10 without spin, by our plane-wave PAW DFT code. That relaxed the cell's atoms again at its volume, to 0.003 eV/Å, and found its force constants by perturbation theory, at 500 eV and the k-point (¼, ¼, ¼). They were interpolated to 4×4×4 wavevectors, with the long-ranged forces of the Born charges. A mode's diffusivity sums its couplings to the others by the heat flux, and we gave that sum's delta function a Gaussian's standard deviation of 2.9 meV, which is four spacings of the lower half of the modes. The modes have Bose–Einstein statistics, and the structure is frozen at every temperature. Anharmonicity, the long free paths of sound waves, any electrons' heat and a film's interfaces are left out.", "known_error": "It failed its check, and can read far too low. For 17 films of silicon nitride, silicon and carbon at room temperature, it gave a median 0.7 of the measured value, and 0.4 to 1.0 for eight in ten. It told them apart no better than one constant does. Hydrogenated silicon came out at a third of the measured value, and a bulk diamond-like carbon at under a tenth. Three carbon films read 0.8 to 1.5 at room temperature, and 0.4 to 0.9 at 100 K.", "cautions": ["Some of these results are doubtful; see the notes after them."], "at_300_k_w_per_m_k": 1.97, "along_x_y_and_z_at_300_k_w_per_m_k": [2.0, 1.91, 1.99], "by_temperature_w_per_m_k": {"100 K": 0.421, "150 K": 0.818, "200 K": 1.24, "250 K": 1.63, "300 K": 1.97, "400 K": 2.48, "500 K": 2.82, "600 K": 3.04}, "notes_on_the_results": {"cautions": ["In this cell, halving or doubling the Gaussian changes the value at 300 K by 12%.", "In this cell, halving or doubling the Gaussian changes the value at 100 K by 40%."]}}, "dielectric_response": {"method": "Perturbation theory in r²SCAN+rVV10 by our DFT code, on a shifted 2×2×2 mesh, with the ions' part from the harmonic modes at Γ. One soft mode can dominate that part in a cell.", "known_error": "These weren't checked against measurements, and defect levels in a quenched cell's gap can inflate them. In 16 cells the electronic constant was a median 7% above that of a method in VASP, and the static one 11%.", "electronic_dielectric_constant": 12.2, "static_dielectric_constant": 16.0, "mean_born_charges_e": {"B": 1.12, "C": -0.46, "H": -0.21}}, "run_times": ["r²SCAN+rVV10 relaxation, perturbation theory with a field and Allen–Feldman sums in our DFT code (103 atoms): 319 s on 16 vCPUs (AMD EPYC)."]}